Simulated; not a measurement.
{"material": "amorphous Zr₀.₉Ti₀.₁O₂ on Si", "family": "amorphous insulators on silicon, germanium and other cubic channels", "design": {"channel": "Si", "host": "Zr", "guest": "Ti", "share": 0.1, "nitrogen": 0}, "what": "one cell of amorphous Zr₀.₉Ti₀.₁O₂", "formula": "Ti3Zr30O66", "method": "Quenched from the melt with the learned potential PET-MAD, which also gave the vibrations, and relaxed with its cell in r²SCAN (our DFT code). The gap with vibrations is from one snapshot, so its difference from the gap at rest is noisy. A gap is at Γ. It passes over one filled level for every 20 anions, and up to as many empty ones that are spread over fewer than ten atoms. The optical permittivity is from r²SCAN in VASP.", "check_against_measurements": {"summary": "This method failed its check, against internal photoemission from one group on 12 channels and photoemission from seven groups on silicon. Between channels, a change in the insulator's conduction edge over the channel's valence edge was 0.68 eV off (root mean square), where 0.5 was allowed and predicting no change gives 0.70. A change of insulator was 0.69 eV off for electrons, against 0.64, and 0.87 for holes, against 0.92. Without silica, both were about twice as far off as predicting no change. Against internal photoemission, the conduction edges of insulators other than silica lay 0.5 eV too low on silicon, on average, and 0.5 eV too high on germanium. Barriers for holes were 0.7 eV too high on average, and Al₂O₃'s and HfO₂'s on silicon 0.9 to 2.3 eV too high. Nine of the alloy channels weren't compared, SiGe among them. The channel's gap, which the barrier for electrons subtracts, is unchecked, as are the density, the permittivity and the bonds.", "properties": {}}, "caveats": ["By our own rule, a cell is partly crystallised if its cations' strongest Bragg peak is over half a perfect crystal's. Glassy ones have 0.15 to 0.4 of it, and some lie between.", "The hybrid's gaps of these glasses can miss those of real films by about 2 eV either way. Silica's is 9.9 eV against a measured 8.9 (Afanas'ev and Stesmans, 2000)."], "quench_ps": 13.8, "partly_crystallised": false, "density_g_cm3": 5.172, "optical_permittivity_zz": 4.568, "gap_ev": {"r2scan": 3.916, "hse06": 5.148, "dielectric_dependent_pbe0": 5.61, "dielectric_dependent_pbe0_with_vibrations": 5.341}, "cations": {"Ti": {"anions_around": 5.667, "median_bond_angstrom": 1.96}, "Zr": {"anions_around": 6.7, "median_bond_angstrom": 2.126}}, "largest_force_left_ev_angstrom": 0.023, "structure_from_learned_potential": {"lattice_angstrom": [[10.842, 0.0, 0.0], [0.0, 10.842, 0.0], [0.0, 0.0, 10.842]], "sites_fractional": [["O", 0.8977, 0.8007, 0.1546], ["Zr", 0.1912, 0.341, 0.3331], ["Zr", 0.171, 0.5917, 0.5122], ["Zr", 0.7274, 0.4749, 0.2984], ["O", 0.0574, 0.0019, 0.3787], ["O", 0.2377, 0.8267, 0.8292], ["O", 0.1309, 0.5654, 0.9031], ["Zr", 0.7296, 0.0607, 0.8715], ["Zr", 0.0622, 0.8117, 0.7263], ["Zr", 0.2018, 0.3997, 0.9968], ["O", 0.4489, 0.2777, 0.7028], ["O", 0.6173, 0.0598, 0.0133], ["Zr", 0.5144, 0.6237, 0.0576], ["Zr", 0.4691, 0.1813, 0.3634], ["O", 0.6451, 0.9792, 0.7243], ["O", 0.7577, 0.6811, 0.663], ["O", 0.2019, 0.7475, 0.6148], ["O", 0.1787, 0.2062, 0.9774], ["Zr", 0.4285, 0.4876, 0.783], ["O", 0.1072, 0.9635, 0.608], ["Zr", 0.2384, 0.7097, 0.9772], ["Ti", 0.9837, 0.1113, 0.2665], ["O", 0.9939, 0.7683, 0.9101], ["O", 0.4246, 0.6633, 0.7424], ["O", 0.8403, 0.4099, 0.6942], ["O", 0.6591, 0.2066, 0.7695], ["O", 0.5521, 0.8066, 0.5345], ["O", 0.3529, 0.6686, 0.4594], ["O", 0.8442, 0.5195, 0.9069], ["Zr", 0.696, 0.3773, 0.8372], ["O", 0.9047, 0.1059, 0.927], ["O", 0.1026, 0.7187, 0.3746], ["Zr", 0.9967, 0.4984, 0.7883], ["O", 0.6258, 0.7997, 0.1587], ["O", 0.0136, 0.3504, 0.9294], ["O", 0.0473, 0.4967, 0.1426], ["O", 0.0559, 0.4442, 0.4519], ["Zr", 0.4903, 0.9395, 0.1044], ["O", 0.2851, 0.375, 0.8342], ["O", 0.0919, 0.9906, 0.8634], ["O", 0.8109, 0.565, 0.1319], ["O", 0.3981, 0.975, 0.7043], ["Zr", 0.266, 0.1283, 0.1242], ["O", 0.0829, 0.0291, 0.1365], ["O", 0.6442, 0.6818, 0.9397], ["O", 0.2895, 0.4774, 0.6112], ["Zr", 0.2209, 0.0458, 0.4796], ["O", 0.1558, 0.7453, 0.1374], ["O", 0.8435, 0.6198, 0.3549], ["Ti", 0.5221, 0.1257, 0.6566], ["O", 0.2738, 0.3295, 0.1537], ["O", 0.5522, 0.4569, 0.926], ["Zr", 0.9491, 0.3121, 0.5404], ["O", 0.2157, 0.1406, 0.743], ["O", 0.6126, 0.0186, 0.2622], ["O", 0.4162, 0.7849, 0.011], ["O", 0.2703, 0.1468, 0.3173], ["O", 0.6096, 0.2841, 0.2993], ["O", 0.8945, 0.891, 0.6746], ["Zr", 0.7229, 0.5254, 0.5801], ["O", 0.3197, 0.8995, 0.4435], ["O", 0.7428, 0.2828, 0.996], ["O", 0.3322, 0.9362, 0.1996], ["O", 0.3858, 0.3484, 0.3911], ["O", 0.3543, 0.0271, 0.9717], ["Zr", 0.676, 0.1855, 0.1591], ["Zr", 0.4327, 0.5324, 0.349], ["Zr", 0.9747, 0.9429, 0.0066], ["Zr", 0.7483, 0.8933, 0.2612], ["O", 0.4036, 0.6753, 0.2231], ["Zr", 0.8097, 0.7046, 0.9887], ["O", 0.1435, 0.2345, 0.4996], ["O", 0.5907, 0.1278, 0.512], ["Zr", 0.9886, 0.6506, 0.2429], ["O", 0.835, 0.0542, 0.1862], ["Zr", 0.0496, 0.1842, 0.8271], ["O", 0.458, 0.147, 0.1643], ["Zr", 0.3877, 0.7925, 0.6153], ["O", 0.936, 0.1546, 0.6651], ["O", 0.8019, 0.4004, 0.4609], ["Zr", 0.2713, 0.2934, 0.644], ["O", 0.3456, 0.5526, 0.9927], ["O", 0.7963, 0.8941, 0.9503], ["O", 0.2393, 0.5206, 0.3331], ["O", 0.9018, 0.1667, 0.4219], ["O", 0.5647, 0.5109, 0.2024], ["O", 0.0748, 0.3478, 0.7009], ["Zr", 0.7098, 0.8458, 0.609], ["O", 0.7963, 0.9071, 0.4453], ["O", 0.5972, 0.4615, 0.6931], ["O", 0.0518, 0.2551, 0.2312], ["Zr", 0.9398, 0.0151, 0.5368], ["Zr", 0.8973, 0.4068, 0.0692], ["Ti", 0.278, 0.998, 0.8273], ["O", 0.3677, 0.1474, 0.5379], ["O", 0.0202, 0.6269, 0.6602], ["O", 0.6004, 0.5365, 0.4386], ["O", 0.8133, 0.3265, 0.2112], ["Zr", 0.2735, 0.7818, 0.297]]}, "structure_after_r2scan": {"lattice_angstrom": [[11.135, -0.064, -0.089], [-0.064, 10.543, -0.052], [-0.089, -0.052, 10.766]], "sites_fractional": [["O", 0.9152, 0.8002, 0.1468], ["Zr", 0.188, 0.3496, 0.3133], ["Zr", 0.1658, 0.5984, 0.5036], ["Zr", 0.7315, 0.4949, 0.308], ["O", 0.0432, 0.0014, 0.3729], ["O", 0.242, 0.8424, 0.8181], ["O", 0.1452, 0.5703, 0.8915], ["Zr", 0.7277, 0.0829, 0.8828], ["Zr", 0.0491, 0.8184, 0.7196], ["Zr", 0.2044, 0.3937, 0.9884], ["O", 0.4429, 0.2907, 0.6995], ["O", 0.6144, 0.0635, 0.0203], ["Zr", 0.5245, 0.6031, 0.0659], ["Zr", 0.4586, 0.1753, 0.3703], ["O", 0.641, 0.9917, 0.7384], ["O", 0.7515, 0.696, 0.6772], ["O", 0.1927, 0.7519, 0.6135], ["O", 0.1969, 0.1782, 0.9493], ["Zr", 0.4326, 0.4699, 0.8019], ["O", 0.088, 0.9591, 0.5934], ["Zr", 0.273, 0.7056, 0.9463], ["Ti", 0.9807, 0.1092, 0.2558], ["O", 0.975, 0.7591, 0.8994], ["O", 0.3886, 0.6554, 0.7723], ["O", 0.8323, 0.4239, 0.7125], ["O", 0.6507, 0.2246, 0.7816], ["O", 0.5371, 0.7992, 0.5768], ["O", 0.3514, 0.6781, 0.4658], ["O", 0.8645, 0.5142, 0.9373], ["Zr", 0.7012, 0.4021, 0.8673], ["O", 0.908, 0.1076, 0.9193], ["O", 0.1125, 0.7284, 0.3574], ["Zr", 0.9942, 0.5091, 0.7967], ["O", 0.6607, 0.762, 0.124], ["O", 0.025, 0.3428, 0.9279], ["O", 0.0841, 0.4844, 0.1263], ["O", 0.0528, 0.4585, 0.4203], ["Zr", 0.5004, 0.9326, 0.1059], ["O", 0.2761, 0.3719, 0.8199], ["O", 0.0835, 0.9846, 0.852], ["O", 0.8651, 0.5589, 0.1703], ["O", 0.3951, 0.9934, 0.7191], ["Zr", 0.2697, 0.1118, 0.1201], ["O", 0.0815, 0.0298, 0.1276], ["O", 0.6593, 0.6091, 0.9373], ["O", 0.2826, 0.48, 0.5831], ["Zr", 0.2062, 0.0518, 0.4798], ["O", 0.1821, 0.7371, 0.1147], ["O", 0.761, 0.6849, 0.3529], ["Ti", 0.5197, 0.1325, 0.6723], ["O", 0.2704, 0.3115, 0.1414], ["O", 0.5357, 0.4173, 0.9479], ["Zr", 0.9556, 0.3282, 0.5294], ["O", 0.1974, 0.1365, 0.7139], ["O", 0.6188, 0.9762, 0.2529], ["O", 0.4417, 0.7709, 0.0065], ["O", 0.2505, 0.1416, 0.3097], ["O", 0.6127, 0.2575, 0.3254], ["O", 0.8859, 0.9022, 0.6751], ["Zr", 0.7173, 0.5332, 0.6001], ["O", 0.3156, 0.9112, 0.448], ["O", 0.7576, 0.2734, 0.0008], ["O", 0.3399, 0.9283, 0.196], ["O", 0.38, 0.3481, 0.3734], ["O", 0.3624, 0.0159, 0.977], ["Zr", 0.6776, 0.1743, 0.1782], ["Zr", 0.4376, 0.5339, 0.3636], ["Zr", 0.9696, 0.9406, 0.9962], ["Zr", 0.7595, 0.8506, 0.2677], ["O", 0.4324, 0.6828, 0.2353], ["Zr", 0.8028, 0.7067, 0.9944], ["O", 0.138, 0.2499, 0.4849], ["O", 0.5736, 0.1133, 0.5238], ["Zr", 0.0416, 0.6564, 0.2011], ["O", 0.8366, 0.0509, 0.1889], ["Zr", 0.0427, 0.1841, 0.8117], ["O", 0.4605, 0.1342, 0.1794], ["Zr", 0.3721, 0.7981, 0.64], ["O", 0.9303, 0.1676, 0.6551], ["O", 0.8167, 0.4381, 0.467], ["Zr", 0.265, 0.3009, 0.6344], ["O", 0.3525, 0.5364, 0.998], ["O", 0.7904, 0.895, 0.9479], ["O", 0.2467, 0.5338, 0.3175], ["O", 0.9057, 0.1832, 0.4125], ["O", 0.5703, 0.4966, 0.2139], ["O", 0.0692, 0.3621, 0.6919], ["Zr", 0.6994, 0.8615, 0.6149], ["O", 0.7809, 0.9254, 0.4517], ["O", 0.597, 0.476, 0.7197], ["O", 0.033, 0.2678, 0.2102], ["Zr", 0.9267, 0.022, 0.5275], ["Zr", 0.9167, 0.3866, 0.092], ["Ti", 0.269, 0.0212, 0.8353], ["O", 0.354, 0.1561, 0.534], ["O", 0.0114, 0.6272, 0.6532], ["O", 0.5958, 0.5219, 0.4556], ["O", 0.7974, 0.3315, 0.2194], ["Zr", 0.292, 0.781, 0.302]]}, "run_times": ["r²SCAN and HSE06 on the channel's crystal in our DFT code (8 atoms): 26 s on 16 vCPUs (Intel Xeon).", "melt, quench and vibrations of the glass with PET-MAD, 6 runs (99 atoms): 1,673 to 2,534 s each on 4 vCPUs (AMD EPYC, Intel Xeon).", "r²SCAN relaxation of the glass in our DFT code, 6 runs (99 atoms): 88 to 442 s each on 16 vCPUs (AMD EPYC, Intel Xeon).", "levels of the glass in our DFT code, once with HSE06 and twice with dielectric-dependent PBE0, 6 runs (99 atoms): 208 to 513 s each on 16 vCPUs (AMD EPYC, Intel Xeon).", "melt and quench of the insulator on the channel with PET-MAD, 10 runs (215 atoms): 408 to 1,411 s each on 16 vCPUs (AMD EPYC, Intel Xeon).", "r²SCAN relaxation of the stack in our DFT code, 10 runs (215 atoms): 114 to 451 s each on 16 vCPUs (AMD EPYC, Intel Xeon)."]}